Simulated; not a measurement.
{"film": "amorphous In–Ga–Zn oxide (In:Ga:Zn = 5:1:6)", "defect": "an oxygen vacancy", "method": "Plane-wave PAW DFT in VASP 6.6.1, with the potentials In_d, Ga_d_GW, Zn, O and H, at 450 eV, in a periodic amorphous cell of about 72 metal atoms, made self-consistent at the one k-point (¼, ¼, ¼). Each run begins with a rough one in PBEsol, which in a charged cell gives a BRMIX warning, as it starts from neutral atoms. Every run is a single point at a structure that r²SCAN relaxed in our DFT code, in a cell that a learned potential had quenched. A defect's structure is a minimum from a search about one site. It needn't be the lowest there, nor its charge the stable one. The cell has one defect for about 100 O, and a uniform background cancels any charge. Its O are matched to the perfect film's by the least movement, which also names any vacant site, and a distance from the defect is from the nearest of that site and its H. r²SCAN and LAK are meta-GGAs, and HSE06 is a screened hybrid. A quadrupole coupling, as NMR sees it, is C_Q = eQV_zz/h, where V_zz is the largest principal value in size of the electric field gradient at the nucleus, with the atoms at rest and no spin. η is that tensor's asymmetry, from 0 to 1, and near 1 the sign of C_Q means little. Q is 2.85783 for ²H, −25.58 for ¹⁷O, 772 for ¹¹⁵In, 107 for ⁷¹Ga and 122 for ⁶⁷Zn, in mb (Pyykkö, Mol. Phys. 116, 1328, 2018), the last good to 8%. The cores are frozen, so their polarisation is left out. The atoms described are any H, any hydroxyl's O, the nearest metal to any H on metal and, where electrons are trapped, the nearby metal or pair of metals whose spheres gain most s electrons in r²SCAN. Beside an H, those must also match the metals that hold the electrons in our DFT code. If that leaves no O or no metal, the most changed one is added, which is that within 4 Å whose 1s level the defect moves most, up or down. In, Ga and Zn count as bonded to O within 2.65, 2.35 and 2.5 Å, and to H within 2.45, 2.2 and 2.25, and H to O within 1.3.", "film's_making": "The film is modelled by 7 cubic, periodic and stoichiometric cells of 162 atoms, with no surface and no hydrogen of their own. A learned potential cooled each from a melt, at 10 K/ps from 1,900 to 700 K, at no pressure. 1 more of this film's cells was dropped for beginning to crystallise. r²SCAN relaxed the cells to zero pressure, though a cube keeps a shear stress of about 1 GPa, and aged them: it put a vacancy (neutral, and +2) or a proton at each O, or a hydride beside each metal atom, relaxed, undid that and relaxed again, and kept any form that was over 0.04 eV lower with no O–O or metal–metal bond. A wider search can still find lower ones. A sputtered or ALD film isn't made so, and its structure may differ.", "known_errors": "Against PySCF's r²SCAN with all electrons in 11 small molecules, the gradients at In, Ga and Zn were on average 10 to 12% too small with the usual potentials, and 2 to 4% with semicore ones, which free the next s and p shells. With either they were about 4% too small at O, and 3% too large at H. In four cells of amorphous InGaZnO₄, semicore potentials raised In's by 10%, Ga's by 9% and Zn's by 4%. No value here is corrected for that. In five defects' cells with the usual potentials, a cutoff of 600 eV or four k-points moved an element's in r²SCAN by under 1% on average. No larger cell was tried, and no second code has repeated a film.", "lab_check": "Against seven measured couplings of Zn, Ga and O in crystalline oxides and hydroxides, r²SCAN's median miss was 20%, which misses our bar of 15%, LAK's 20% and HSE06's 18%. r²SCAN's were 20 to 26% too small at three Ga, 43% at the one Zn, and up to 17% too large at three O. With semicore potentials, which we tried afterwards, its median miss was 18%. We found none at In or H, or in a film.", "series": "Quadrupole couplings: oxygen vacancies in amorphous In–Ga–Zn oxide (In:Ga:Zn = 5:1:6)", "cell": {"name": "cell 7, site 139", "atoms_with_no_defect": "In30 Ga6 Zn36 O90", "side_Å": 12.73, "film's_density_g/cm³": 6.14}, "charge": "0", "metals_about_the_vacant_site_in_the_perfect_film": "InGaZn2", "atoms_within_4_Å_of_the_defect_or_described_below,_by_their_numbers_in_this_cell,_xyz_in_Å": "the vacant site: 0.00 0.00 0.00; Ga 30: -0.46 -0.62 -1.18; Zn 54: -0.93 0.03 1.34; Zn 58: 1.37 0.84 0.42; O 139: 1.87 -0.50 1.78; O 99: 0.66 -0.12 -2.55; In 24: 1.18 -2.26 0.73; O 130: -0.02 -2.50 -1.07; O 154: -0.57 -1.99 1.99; O 143: -2.18 -0.43 -1.87; O 138: -2.87 -0.32 1.10; O 145: 2.97 0.72 -0.69; O 131: 1.27 2.57 1.27; O 86: -0.38 0.65 3.16; Zn 60: 0.07 1.88 -2.74; Zn 50: -3.37 -1.26 -0.55; O 90: 2.67 -2.41 -0.69; Zn 41: 0.71 -1.00 3.48; In 25: 2.85 -0.76 -2.23; O 129: -1.70 2.68 -2.17; O 118: 1.46 2.99 -1.95; In 23: -2.34 3.19 -0.18; O 78: -2.47 2.51 1.89", "about_this_form": ["The perfect film here is a lower form of the cell, to which the search for this defect led."], "nuclei": [{"nucleus": "¹⁷O of atom 143", "is": "the most changed O within 4 Å", "neighbours_(and_how_many_O_each_metal_has)": "Ga at 1.86 Å (3 O), Zn at 1.96 Å (4 O), Zn at 2.02 Å (5 O), Zn at 2.03 Å (5 O)", "from_the_defect_Å": 2.9, "in_the_perfect_film": "Ga at 1.82 Å (4 O), Zn at 1.97 Å (4 O), Zn at 2.02 Å (5 O), Zn at 2.03 Å (5 O)", "moved_from_there_Å": 0.13, "in_the_perfect_film_in_r²SCAN": {"C_Q_MHz": 3.18, "η": 0.94}, "C_Q_MHz": {"r²SCAN": -2.95, "LAK": -2.83, "HSE06": -3.08}, "η": {"r²SCAN": 0.76, "LAK": 0.76, "HSE06": 0.75}}, {"nucleus": "⁷¹Ga of atom 30", "is": "a metal with a share of the trapped electrons", "neighbours": "O at 1.84, 1.86 and 1.94 Å; nearest metal Zn at 2.65 Å", "from_the_defect_Å": 1.41, "in_the_perfect_film": "O at 1.81, 1.82, 1.84 and 1.87 Å; nearest metal In at 3.03 Å", "moved_from_there_Å": 0.45, "s_electrons_gained_in_r²SCAN": 0.06, "in_the_perfect_film_in_r²SCAN": {"C_Q_MHz": 8.8, "η": 0.81}, "C_Q_MHz": {"r²SCAN": 11.4, "LAK": 11.9, "HSE06": 11.6}, "η": {"r²SCAN": 0.53, "LAK": 0.61, "HSE06": 0.53}}], "other_atoms_within_4_Å": {"columns": "the atom (and its neighbours), its distance from the defect in Å, C_Q in MHz in the perfect film in r²SCAN, the same here in r²SCAN, LAK and HSE06, and η here in r²SCAN", "rows": ["Zn 54 (3 O, was 4 O) 1.63 27.4 17.6 18.6 18.6 0.49", "Zn 58 (3 O, was 4 O) 1.66 17.1 14.9 14.7 14.8 0.56", "O 139 (InGaZn2) 2.63 2.51 -2.58 -2.45 -2.73 0.62", "O 99 (In2GaZn) 2.64 2.19 3.47 3.28 3.61 0.61", "In 24 (5 O, was 6 O) 2.65 -157 182 180 191 0.88", "O 130 (InGaZn2) 2.72 -2.05 -2.43 -2.36 2.44 0.92", "O 154 (In3Zn2) 2.87 2.91 3.08 2.87 3.25 0.23", "O 138 (InZn3) 3.09 -2.21 -1.78 -1.82 -1.75 0.62", "O 145 (InZn3) 3.14 1.39 1.31 1.22 1.34 0.91", "O 131 (InZn3) 3.14 -2.39 -2.74 -2.53 -2.90 0.40", "O 86 (In2Zn2) 3.25 3.74 3.54 3.34 3.74 0.76", "Zn 60 (4 O) 3.32 19.1 17.2 17.6 17.4 0.90", "Zn 50 (4 O) 3.64 27.2 27.4 27.9 27.6 0.54", "O 90 (In3Zn) 3.66 -2.06 -1.94 -1.66 -2.17 0.56", "Zn 41 (6 O) 3.68 -19.5 -17.6 -18.0 -17.9 0.84", "In 25 (6 O) 3.70 244 250 247 264 0.49", "O 129 (InZn3) 3.84 1.99 1.99 1.92 2.09 0.87", "O 118 (Zn4) 3.86 1.65 1.52 1.51 1.55 0.90", "In 23 (5 O) 3.96 -279 -263 -260 -279 0.66", "O 78 (In2Zn3, was In2Zn2) 3.99 -3.66 -3.64 -3.46 -3.87 0.34"]}, "run_times": ["r²SCAN ground state, with core levels and field gradients, in VASP, 2 runs (161 to 162 atoms): 534 to 548 s each on 16 vCPUs (AMD EPYC).", "LAK ground state, with core levels and field gradients, in VASP (161 atoms): 657 s on 16 vCPUs (Intel Xeon).", "HSE06 ground state, with core levels and field gradients, in VASP (161 atoms): 2,926 s on 16 vCPUs (AMD EPYC)."]}